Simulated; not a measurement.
{"formula": "Sr6Zn2N", "space_group": "P2_1/c", "property": "surface energy and work function", "of": {"face": "(0 1 0)", "termination": "Sr, with Sr at 0.37 Å and Zn at 1.05 Å beneath it as cut"}, "method": {"name": "r²SCAN on a slab", "program": "dft", "known_error": "In our r²SCAN tests on four faces of Fe and Ni, work functions were 0.25 to 1.0 eV too low, and Fe's mean surface energy matched measurement; other magnets' are untested."}, "notes": ["The slab was started in the crystal's magnetic order, and no other was tried at the face.", "The surface stress is rough: in our test on one face of a metal, it went from 0.8 to 1.9 N/m with the mesh and the thickness.", "The cut breaks 7.6 Sr–Zn (3.29 to 3.51 Å) and 2.5 Sr–N (2.64 Å) bonds per nm², for the two new faces together.", "The slab is bare and stoichiometric. A learned potential (PET-OMat) chose its cut and starting positions, from which r²SCAN relaxed it. A reconstruction may have been missed, and no other thickness was tried.", "The remaining notes are on the crystal's structure and ground state.", "r²SCAN can give a metal moments that are too large, or that the real one lacks, and can choose the wrong order."], "caution": "Some of these results are doubtful; see the notes after them.", "structure": {"cell": {"a": 7.446, "b": 8.021, "c": 12.722, "beta": 123.44}, "sites": [["Sr", "4e", 0.1251, 0.0259, 0.2331], ["Sr", "4e", 0.2158, 0.718, 0.0523], ["Sr", "4e", 0.3388, 0.1724, 0.0499], ["Zn", "4e", 0.2848, 0.087, 0.7502], ["N", "2a", 0, 0, 0]], "relaxed_in": "r²SCAN", "starting_structure": "a calculated one from the Alexandria database", "slab": {"atoms": 72, "thickness_A": 16.0, "surface_cell": {"a": 12.72, "b": 13.22, "gamma": 70.0}}}, "values": {"surface_energy_J_per_m2": 0.46, "work_function_eV": 2.48, "tensile_surface_stress_averaged_over_directions_N_per_m": 0.5, "outer_atoms_move_out_from_slab_middle_A": {"Sr": -0.43}}, "ground_state": {"method": "r²SCAN", "program": "dft", "energy_above_hull_meV_per_atom": 14, "magnetic_order": "antiferromagnetic"}, "notes_on_the_results": {"notes": ["Relaxing moves Zn atoms by up to 1.4 Å, so the values are of a face that has rearranged, and may no longer end as it was cut.", "Another cut of this face gives 0.6 J/m²."]}, "run_times": {"this_property": ["The learned potential PET-OMat, first guess at the structure, which DFT may not use (36 atoms): 12 s on 4 vCPUs (AMD EPYC).", "The learned potential PET-OMat, screening and relaxations of candidate slabs, 4 runs: from 72 s (at most 96 atoms, 1 face) to 4.9 min (at most 96 atoms, 8 faces) on 16 vCPUs (AMD EPYC), summing to 12 min.", "r²SCAN relaxation in a fixed cell, 6 runs (spin-polarised, cell with vacuum): from 3.5 min to 33 min (both of those: 36 atoms, 15 k-points, 5 steps) on 16 vCPUs, summing to 81 min.", "r²SCAN single point, 7 runs (36 atoms, spin-polarised): from 3.3 min to 21 min (both of those: 28 k-points, cell with vacuum) on 16 vCPUs, summing to 55 min.", "r²SCAN single point, 2 runs (72 atoms, 25 k-points, spin-polarised, cell with vacuum): 10 min each on 32 vCPUs.", "Together these used 51 vCPU-hours.", "These runs were for 6 cuts of its faces together."]}}